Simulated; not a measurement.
{"formula": "Sr2Pt4SnBi3", "space_group": "P-4m2", "property": "optical response and colour of a metal", "method": {"name": "r²SCAN+rVV10", "program": "dft", "known_error": "In our tests on 21 metals, its reflectance near 633 nm missed the measured one by 4 percentage points in the median, but by 19 to 28 in copper, TiN and AuAl₂, and in an earlier test by 38 in VN."}, "notes": ["The spectrum is that of independent particles, without local fields or spin–orbit coupling. The free electrons' damping isn't calculated, but taken as 0.1 eV. The transitions between bands are smeared by 0.1 eV, and their lifetimes, which would smooth peaks and dips, are left out.", "A reflectance is a flat surface's at normal incidence, and the colour is that of its mirror reflection in daylight. They and ε are means over polarisations. The film is free-standing and has that mean ε, and the sunlight is AM1.5G. The sphere is far smaller than the wavelength, and a value for a range is a mean over photon energy.", "The lowest plasmon is taken as the first energy at which ε₁ rises through zero with an ε₂ under 2, or under 5 if that zero is sharp. The strongest peak of energy loss can lie far higher. Over 8 eV ε₁ often grazes zero, so the plasmon can be many eV wide, and another zero could have counted. Its energy hasn't been tested against measurement."], "values": {"unscreened_plasma_energy_of_free_electrons_eV": 4.13, "least_unscreened_plasma_energy_over_polarisations_eV": 2.37, "polarisation_of_plasmon_and_onset": "across c", "lowest_plasmon_eV": 11.66, "interband_onset_eV": null, "reflectance_percent": {"450 nm": 40, "550 nm": 55, "633 nm": 57, "650 nm": 56}, "permittivity_at_633_nm": {"ε1": -4.4, "ε2": 17}, "interband_ε2": {"0.5 eV": 66, "0.75 eV": 43, "1 eV": 22, "1.25 eV": 18, "1.5 eV": 17, "2 eV": 16, "3 eV": 8.7, "5 eV": 7.9}, "plasmonic_quality_−ε1/ε2_at_633_nm": 0.27, "colour_CIELAB": {"L*": 78, "a*": 0, "b*": 13, "C*": 13}, "sunlight_absorbed_by_an_opaque_piece_percent": 42, "daylight_through_a_10_nm_film_percent": 34, "width_of_hyperbolic_range_eV": 0.0, "absorption_of_a_small_sphere_in_water_um2_per_um3": {"400 to 700 nm": 23, "700 to 1350 nm": 7.1}, "mean_interband_ε2_from_800_to_2500_nm": 30}, "structure": {"cell": {"a": 4.812, "c": 10.664}, "sites": [["Sr", "2g", 0, 0.5, 0.2391], ["Pt", "1a", 0, 0, 0], ["Pt", "1b", 0.5, 0.5, 0], ["Pt", "2g", 0, 0.5, 0.6199], ["Sn", "1c", 0.5, 0.5, 0.5], ["Bi", "1d", 0, 0, 0.5], ["Bi", "2g", 0, 0.5, 0.8738]], "relaxed_in": "r²SCAN+rVV10", "starting_structure": "a calculated one from the Alexandria database"}, "ground_state": {"method": "r²SCAN+rVV10", "program": "dft", "energy_above_hull_meV_per_atom": 66, "magnetic_order": "none"}, "notes_on_the_results": {"notes": ["The free electrons' plasma energy is 4.13 eV (4.8 across c and 2.4 along c). The plasmon is given for light polarised across c, where the crystal conducts best. That polarisation's ε₁ first rises through zero at 3.40 eV, but with an ε₂ of 7.4 that is too damped to count as a plasmon. The lowest zero that is sharp, or has little loss, is the plasmon at 11.66 eV.", "For light polarised across c, the ε₂ of the transitions between bands is already over 1 at 0.3 eV, the lowest energy that is looked at, so no onset is given. A clear window, in which it stays under 1 just above the plasmon, is looked for only where the plasmon lies under 5 eV.", "At 633 nm, depending on the polarisation, it reflects 56% across c and 59% along c, a contrast of 3 points.", "The absorption of a small sphere of it in water has no strong, clear peak between 0.5 and 5 eV, but rises to 55 μm² per μm³ by 5 eV. The sphere's plasmon needs ε₁ near −3.5 and a small ε₂.", "From 2.57 eV to 3.39 eV, ε₁ is negative for one polarisation and positive for another, and that is the widest of several such stretches. But to count as hyperbolic it has to be larger in size than ε₂ in both, and no such range is 0.05 eV wide. Within that stretch it comes nearest at 2.64 eV, where ε is −1.7 + 10i across c and 1.1 + 6.6i along c."]}, "run_times": {"this_property": ["r²SCAN+rVV10 single point with independent-particle optics (10 atoms, 256 k-points, 128-point k-mesh for the optics, 177 bands, k·p interpolation between the k-points): 3.5 min on 4 vCPUs (Intel Xeon)."]}}